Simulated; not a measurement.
{"formula": "Ba2TiTaO6", "space_group": "Immm", "property": "band gap and magnetic moments under pressure", "method": {"name": "r²SCAN+U (U = 1.4 eV on Ti), from cells of slightly less and more volume with the shape and atoms relaxed, at 0 K", "program": "dft", "known_error": "In our tests of r²SCAN on nine mostly stiff crystals without moments, the gap's dE/d ln V was on average 1.0 eV from the measured one and its dE/dP 7 meV per GPa, though a soft crystal's error per GPa can be many times that, and those tests say nothing of a magnet's slopes."}, "notes": ["The slopes leave out spin–orbit coupling, which can change them.", "The remaining notes are on the crystal's structure and ground state.", "r²SCAN+U can choose the wrong magnetic order, or give one to a crystal that really has none.", "A U can give moments to a compound with one d electron that really has none, as it does the metal SrVO₃, and VO₂, whose ions really pair.", "With a U, an order of the d orbitals can distort a crystal far more than it really does."], "caution": "Some of these results are doubtful; see the notes after them.", "values": {"gap_slope_with_pressure_meV_per_GPa": -32.2, "gap_slope_with_log_volume_eV": 5.31, "least_direct_gap_slope_with_log_volume_eV": 4.54, "log_moment_slope_with_log_volume": 0.58, "hydrostatic_bulk_modulus_GPa": 165}, "structure": {"cell": {"a": 5.701, "b": 5.788, "c": 8.22}, "sites": [["Ba", "4i", 0, 0, 0.2483], ["Ti", "2b", 0, 0.5, 0.5], ["Ta", "2d", 0.5, 0, 0.5], ["O", "4j", 0.5, 0, 0.2569], ["O", "8n", 0.2481, 0.255, 0]], "relaxed_in": "r²SCAN+U (U = 1.4 eV on Ti)", "starting_structure": "a calculated one from the Open Quantum Materials Database"}, "ground_state": {"method": "r²SCAN+U", "program": "dft", "energy_above_hull_meV_per_atom": 0, "band_gap_eV": 0.55, "band_gap_with_spin_orbit_eV": 0.53, "magnetic_order": "antiferromagnetic"}, "notes_on_the_results": {"notes": ["With 2% less and more volume (steps of 0.02 in ln V), and the shape and atoms relaxed, in the same magnetic order, the pressure changes by +3.45 and −3.15 GPa, which is a bulk modulus of 165 GPa. Each 1% of volume changes a by 0.32%, b by 0.31% and c by 0.38%.", "The r²SCAN+U gap changes by −108 meV when squeezed and by +104 meV when stretched, so dE/d ln V is 5.31 eV and dE/dP is −32.2 meV per GPa.", "The least direct gap changes by −92 meV when squeezed and by +89 meV when stretched, so its dE/d ln V is 4.54 eV and its dE/dP is −27.5 meV per GPa.", "The integral of the spin density's size, which is 0.10 μB per atom, changes by −1.20% when squeezed and by +1.11% when stretched, so d ln m/d ln V is 0.58.", "Its elastic constants didn't settle whether the structure is mechanically stable, and these results are for it with its symmetry kept.", "The remaining notes are on the crystal's structure and ground state.", "The crystal's relaxation began in space group Fm-3m with 10 atoms in the primitive cell, and didn't keep that symmetry.", "Against the structure on which the magnetic orders were first compared, the lowest one's relaxation strains the crystal by up to 1.1%."]}, "run_times": {"this_property": ["r²SCAN+U relaxation in a fixed cell, 7 runs (20 atoms, 150 k-points, spin-polarised): from 22 s (1 step) to 52 s (4 steps) on 16 vCPUs (AMD EPYC), summing to 4.9 min.", "r²SCAN+U single point with band energies, 3 runs (20 atoms, 150 k-points, bands at 59 k-points, spin-polarised): 17 to 23 s each on 16 vCPUs (AMD EPYC), summing to 62 s.", "Together these used 94 vCPU-minutes."]}}